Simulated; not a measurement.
{"formula": "Fe5Sn", "space_group": "C2/m", "property": "relaxed structure and formation energy", "method": {"name": "r²SCAN", "program": "dft", "known_error": "On magnetic metals in our tests, it missed measured formation enthalpies by 0.08 eV per atom and volumes by 2% on average. Its competing phases and elements may have used one too. Put on one zero, their energies agreed within 0.13 meV per atom in nine of ten, but about one magnetic run in fifty ended in another state."}, "notes": ["A learned potential took the relaxation's first steps, and DFT finished it. No distortion of lower symmetry was looked for, except any that an order of spins or orbitals brings, so the crystal may be unstable against one.", "The values with spin–orbit coupling rest on a further run, with no atom moved and the spins started along c. All the others leave it out.", "The hull is built from a list of measured and predicted phases of these elements, in the same method. Most of those were relaxed by a learned potential and then loosely by DFT, which in a few left the potential's cell as it was.", "In our tests the cohesive energies of 22 transition metals missed by 0.4 eV per atom on average, and a compound carries its elements' errors in proportion.", "The states at the Fermi level are averaged over about 0.1 eV.", "A label such as Fe1 counts that element's sites, in the structure's order.", "The formation energy is relative to ferromagnetic bcc Fe and grey Sn.", "r²SCAN puts the magnetic metals Cr, Fe and Co too low in energy beside many of their compounds, so one that has been made can seem unstable, most of all where that element is among its competing phases. In our tests, the formation energies of CoSb, Co₂P, Zr₂Co, HfCo₂, FeGe, FeSi and Cr₃Si lay about 0.1 to 0.2 eV per atom above measured ones, but those of Pt's alloys with Cr or Fe (CrPt₃, FePt, FePt₃ and Fe₃Pt) lay about as far below. r²SCAN puts grey tin, the reference for Sn, about 0.1 eV per atom too far below white tin, the metal (against the real difference in Mehl et al., arXiv:2010.07168). So a metal's formation energy can be about 0.1 eV too high for each Sn atom, as our fit to measured intermetallics also finds, with a wide scatter. That changes its energy above the hull only where elemental Sn is a competing phase.", "r²SCAN can give a metal moments that are too large, or that the real one lacks, and can choose the wrong order."], "structure": {"cell": {"a": 8.914, "b": 4.179, "c": 5.203, "beta": 125.72}, "sites": [["Fe", "2a", 0, 0, 0], ["Fe", "4i", 0.3225, 0, 0.1401], ["Fe", "4i", 0.3449, 0, 0.6675], ["Sn", "2c", 0, 0, 0.5]], "relaxed_in": "r²SCAN", "before_relaxation": {"source": "a calculated one from the Alexandria database", "space_group": "C2/m", "cell": {"a": 8.875, "b": 4.162, "c": 5.187, "beta": 125.16}, "sites": [["Fe", "2a", 0, 0, 0], ["Fe", "4i", 0.3227, 0, 0.1403], ["Fe", "4i", 0.3449, 0, 0.6683], ["Sn", "2c", 0, 0, 0.5]]}}, "values": {"formation_energy_eV_per_atom": 0.035, "energy_above_hull_meV_per_atom": 35, "cohesive_energy_eV_per_atom": 4.4, "band_gap_eV": 0.0, "states_at_fermi_level_per_eV_per_atom": 0.47, "unenhanced_sommerfeld_coefficient_mJ_per_K2_per_mol_of_atoms": 1.12, "density_g_per_cm3": 8.4, "volume_Å3_per_atom": 13.11, "magnetic_order": "ferromagnetic", "kind_of_order_is_decided_in_this_method": true, "net_moment_μB_per_formula_unit": 12.99, "formation_energy_with_spin_orbit_eV_per_atom": 0.036, "band_gap_with_spin_orbit_eV": 0.0, "states_at_fermi_level_with_spin_orbit_per_eV_per_atom": 0.48, "dimensions_of_bonding": 3, "is_polar": false, "nearest_neighbours_Å": {"Fe–Fe": 2.44, "Fe–Sn": 2.6}, "neighbours": {"Fe1": "12 Fe (6 at 2.52 to 2.55 and 6 at 2.96 to 3.01 Å) and 2 Sn at 2.60 Å", "Fe2": "8 Fe (6 at 2.44 to 2.63 and 2 at 2.96 Å) and 3 Sn (2 at 2.63 and 1 at 2.86 Å)", "Fe3": "11 Fe at 2.52 to 3.06 Å and 3 Sn (1 at 2.66 and 2 at 2.91 Å)", "Sn": "14 Fe at 2.60 to 2.91 Å"}, "lowest_mixture_of_other_formulas": [{"formula": "Fe", "share_of_atoms": 0.833}, {"formula": "Sn", "share_of_atoms": 0.167}], "energy_above_that_mixture_meV_per_atom": 35}, "notes_on_the_results": {"notes": ["Another structure of this formula, one from Alexandria in space group P-3m1, lies 14 meV per atom above the crystal."]}, "run_times": {"relaxation_and_ground_state": ["The learned potential PET-OMat, first guess at the structure, which DFT may not use (6 atoms): 14 s on 4 vCPUs (AMD EPYC).", "r²SCAN single point, 7 runs (6 atoms): from 8 s (135 k-points, spin-polarised) to 26 s (576 k-points, spin-polarised, light settings) on 4 vCPUs (AMD EPYC), summing to 2.0 min.", "r²SCAN single point, 23 runs (spin-polarised): from 8 s to 26 s (both of those: 12 atoms, 288 k-points, light settings) on 16 vCPUs, summing to 5.7 min.", "r²SCAN relaxation, 4 runs (spin-polarised): from 16 s (6 atoms, 480 k-points, 6 steps) to 89 s (12 atoms, 280 k-points, 14 steps) on 16 vCPUs (AMD EPYC), summing to 2.8 min.", "r²SCAN single point with band energies, 2 runs (6 atoms, 1,152 k-points, spin-polarised): 20 s (bands at 389 k-points) and 26 s (bands at 388 k-points) on 16 vCPUs (AMD EPYC).", "r²SCAN single point with density of states (6 atoms, 288 k-points, 2,304-point k-mesh for the density of states, spin-polarised): 15 s on 16 vCPUs (AMD EPYC).", "r²SCAN+SOC single point with density of states (6 atoms, 288 k-points, 2,304-point k-mesh for the density of states): 1.9 min on 16 vCPUs (AMD EPYC).", "Together these used 3.2 vCPU-hours."]}}